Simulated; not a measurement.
{"formula": "Rb2CoF5", "space_group": "Pmmm", "property": "electric field gradients and quadrupole couplings", "method": {"name": "r²SCAN+U (U = 2.3 eV on Co)", "program": "dft", "known_error": "In our tests on 74 crystals, none a known magnet or with a U, 83 quadrupole couplings lay typically 10% from the measured ones, but small ones can be far off, and in four salts with nearly degenerate d orbitals Fe's Mössbauer splittings were mostly 1.6 to 3 times too large."}, "notes": ["The gradients are for atoms at rest. Vzz is the tensor's principal value of largest size. A coupling is the size of eQVzz/h, for the isotope's tabulated quadrupole moment Q (Stone, IAEA, INDC(NDS)-0833, 2021). A site's number counts its element's sites in the structure's order.", "The gradients are those of the magnetic state, whose order, uneven filling of the orbitals or slight distortion can give a site a gradient or an asymmetry that the structure's symmetry forbids. Where it makes a site's atoms differ, the largest is given. An NQR line leaves out the hyperfine field of that order, which would split it.", "The remaining notes are on the crystal's structure and ground state.", "In our tests on five chlorides and bromides, the gap in r²SCAN with a U was up to 1.5 eV too narrow. We have tested no fluoride, whose gap may be several eV too narrow.", "r²SCAN+U can choose the wrong magnetic order, or give one to a crystal that really has none.", "With a U, an order of the d orbitals can distort a crystal far more than it really does."], "caution": "The crystal's structure or ground state is in some doubt; see the notes after the results.", "values": {"sites": {"Rb1": {"Vzz_1e21_V_per_m2": 3.97, "asymmetry": 0.11, "isotope": "87Rb", "quadrupole_coupling_size_MHz": 12.8, "highest_NQR_line_MHz": 6.42}, "Rb2": {"Vzz_1e21_V_per_m2": 3.86, "asymmetry": 0.14, "isotope": "87Rb", "quadrupole_coupling_size_MHz": 12.5, "highest_NQR_line_MHz": 6.25}, "Co": {"Vzz_1e21_V_per_m2": 20.2, "asymmetry": 0.6, "Vzz_axis": "along c", "isotope": "59Co", "quadrupole_coupling_size_MHz": 205, "highest_NQR_line_MHz": 42.3}, "F1": {"Vzz_1e21_V_per_m2": 12.4, "asymmetry": 0.22}, "F2": {"Vzz_1e21_V_per_m2": 7.55, "asymmetry": 0.06}}}, "structure": {"cell": {"a": 3.946, "b": 6.106, "c": 6.199}, "sites": [["Rb", "1a", 0, 0, 0], ["Rb", "1g", 0, 0.5, 0.5], ["Co", "1d", 0.5, 0, 0.5], ["F", "1c", 0, 0, 0.5], ["F", "4v", 0.5, 0.2156, 0.2813]], "relaxed_in": "r²SCAN+U (U = 2.3 eV on Co)", "starting_structure": "a calculated one from the Alexandria database"}, "ground_state": {"method": "r²SCAN+U", "program": "dft", "energy_above_hull_meV_per_atom": 0, "magnetic_order": "antiferromagnetic"}, "notes_on_the_results": {"notes": ["By Löwdin's projections, Co's d orbitals hold 6.72 electrons, and dxy + dx²−y² − (dxz + dyz)/2 − dz² is +0.76, with z along the axis of Vzz. These counts move charge from anions to cations, so they compare only between sites with like neighbours, and to about 0.03 electron. A positive imbalance makes Vzz more positive, but uneven p orbitals, which aren't counted, often outweigh it.", "The remaining notes are on the crystal's structure and ground state.", "The crystal's structure is within 0.1 Å of space group P4/mmm.", "The crystal's relaxation began in space group P4/mmm with 8 atoms in the primitive cell, and didn't keep that symmetry.", "The electrons with a U may settle in several states, and this is the lowest that a search found in this cell."]}, "run_times": {"this_property": ["r²SCAN+U single point with electric field gradients (16 atoms, 5×5×5 k-mesh, spin-polarised): 11 s on 16 vCPUs (Intel Xeon).", "r²SCAN+U single point (16 atoms, 5×5×5 k-mesh, spin-polarised): 36 s on 16 vCPUs (Intel Xeon).", "Together these used 13 vCPU-minutes."]}}